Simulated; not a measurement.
{"formula": "Cs3CaCd2F9", "space_group": "P-3m1", "property": "orbital make-up of the electronic states", "method": {"name": "r²SCAN, with Löwdin's projections of the states", "program": "our DFT code", "known_error": "In our tests on 61 crystals, our DFT code and VASP agreed within 0.05 eV on a centre and 1 point on a share nine times in ten, but another choice of orbitals often changes a share by 10 to 60% of itself, and typically moves a centre by 0.1 eV, or by 0.3 for an early metal's d and 0.7 for a metal's p."}, "notes": ["Our DFT code projects the states on free atoms' orbitals, made orthogonal by Löwdin's method, and our own script averages over energy, so counts and shares are approximate.", "A shell's centre is the mean energy of the middle 80% of its filled states, over all its element's atoms, and its marks are the means around their 10% and 90% points. Its count includes its share of the bonds, so a formally empty shell has one too.", "What a shell has below the lowest energy that is counted, as in the 2s bands of N, O and F, is left out, so its count can be short.", "In our tests against measurement (in arXiv:1505.05245 and arXiv:2007.11150), r²SCAN put the d states of Zn and Cd 1.6 to 3.2 eV too high.", "Energies are from the valence-band top, and states are counted down to −12 eV, or −17 for Cs 5p and Cd 4d. A shell may have gaps between its marks, so its centre is a mean and needn't be a level. Weight in a distant band can pull a mark far out, and the centre too.", "The shares of the highest filled and the lowest empty state are means over any states that are degenerate with them. Those within 0.3 eV can differ, since a flatter band nearby can outweigh that state.", "The empty d shell of Ca is projected on for the shares, and not for the counts.", "The empty d shell of Cs isn't projected on, so the other atoms' shares take in part of that weight.", "The d shell of Ca is wide enough to take in part of the neighbours' states, so its weight in the filled states can be too high.", "These states are calculated without spin–orbit coupling, which would split Cs 5p.", "The remaining notes are on the crystal's structure and ground state.", "The gap of a halide in r²SCAN is typically 25 to 35% too narrow, by our tests."], "caution": "Some of these results are doubtful; see the notes after them.", "structure": {"cell": {"a": 6.349, "c": 7.777}, "sites": [["Cs", "1a", 0, 0, 0], ["Cs", "2d", "1/3", "2/3", 0.33], ["Ca", "1b", 0, 0, 0.5], ["Cd", "2d", "1/3", "2/3", 0.833], ["F", "3e", 0.5, 0, 0], ["F", "6i", 0.1671, 0.8329, 0.6674]], "relaxed_in": "r²SCAN", "starting_structure": "a calculated one from the Alexandria database"}, "values": {"filled_shells": {"Cs 5p": {"electrons_per_atom": 5.9, "centre_eV": -4.87, "lower_mark_eV": -5.3, "upper_mark_eV": -3.6}, "Cd 4d": {"electrons_per_atom": 9.9, "centre_eV": -4.85, "lower_mark_eV": -5.5, "upper_mark_eV": -2.6}, "F 2p": {"electrons_per_atom": 5.8, "centre_eV": -1.34, "lower_mark_eV": -3.3, "upper_mark_eV": -0.7}}, "shares_within_0.3_eV_of_the_valence_band_top_percent": {"F 2p": 76, "Cd 4d": 21, "Ca 3d": 1, "the rest": 1}, "shares_within_0.3_eV_of_the_conduction_band_bottom_percent": {"F 2p": 7, "the rest": 93}, "shares_of_the_highest_filled_state_percent": {"F 2p": 78, "Cd 4d": 21, "the rest": 1}, "shares_of_the_lowest_empty_state_percent": {"F 2p": 5, "the rest": 95}}, "ground_state": {"method": "r²SCAN", "program": "our DFT code", "energy_above_hull_meV_per_atom": 0, "magnetic_order": "none"}, "notes_on_the_results": {"notes": ["The highest energy at which Cs 5p holds most of the states is −4.39 eV, and the next band begins 0.60 eV above that.", "The rest of the states lies in shells that aren't named, such as most elements' outer s, or in no orbital, as between the atoms. At the conduction-band bottom it is so large that the named shells are a poor description. Most metals' empty p shells aren't projected on, so their neighbours' counts and shares take in part of that weight."]}, "run_times": {"this_property": ["Our DFT code, r²SCAN single point with density of states, 2 runs (15 atoms, 100 k-points, 700-point k-mesh for the density of states): 25 to 41 s each on 16 vCPUs (Intel Xeon).", "Of these, the runs added for the analysis of the shells (methods run: r²SCAN) used 11 vCPU-minutes.", "Of these, the runs added for the analysis of the band edges (methods run: r²SCAN) used 6.7 vCPU-minutes.", "A calculation may also rest on runs that weren't added for it."]}}